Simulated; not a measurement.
{"formula": "HgIn4Br4", "space_group": "C2/m", "property": "band gap", "method": {"name": "HSE06, without phonons or spin–orbit coupling, but for the values that name the coupling", "program": "dft", "known_error": "In our tests on 31 oxides and halides of Zn, Cd, Ga, In, Ge, Sn or Sb, HSE06's gap was nearly always narrower than the measured one, by 0.55 eV on average."}, "notes": ["HSE06's band edges were sought on its k-mesh, at points where the ground state's bands lie at or near their edges, and where its own levels pointed to a narrower gap. So a place that symmetry doesn't fix is usually taken from those bands, and is only rough.", "The change that spin–orbit coupling makes to the gap is from HSE06 made self-consistent with it.", "Coordinates of k are in the reciprocal axes of the conventional cell."], "caution": "The crystal's structure or ground state is in some doubt; see the notes after the results.", "structure": {"cell": {"a": 13.72, "b": 6.222, "c": 9.308, "beta": 130.37}, "sites": [["Hg", "2a", 0, 0, 0], ["In", "4i", 0.1217, 0, 0.4105], ["In", "4i", 0.2999, 0, 0.2204], ["Br", "4i", 0.1683, 0, 0.7919], ["Br", "4i", 0.4563, 0, 0.7036]], "relaxed_in": "r²SCAN+rVV10", "starting_structure": "a calculated one from the Alexandria database"}, "values": {"band_gap_eV": 1.58, "gap_type": "indirect", "valence_top_at": "near k = (0.12, 0.46, 0.3)", "conduction_bottom_at": "near k = (0.27, 0.4, 0.2)", "least_direct_gap_eV": 1.61, "least_direct_gap_at": "near k = (0.23, 0.41, 0.23)", "band_gap_with_spin_orbit_eV": 1.53, "least_direct_gap_with_spin_orbit_eV": 1.57}, "ground_state": {"method": "r²SCAN+rVV10", "program": "dft", "energy_above_hull_meV_per_atom": 84, "band_gap_eV": 1.33, "band_gap_with_spin_orbit_eV": 1.28, "magnetic_order": "none"}, "notes_on_the_results": {"notes": ["At their nearest, the two edges' k-points lie 0.10 Å⁻¹ apart.", "The remaining notes are on the crystal's structure and ground state.", "The crystal's relaxation moved far from the starting structure."]}, "run_times": {"this_property": ["HSE06 single point with band energies, 2 runs (9 atoms): 15 s (16 k-points, bands at 3 k-points) and 23 s (60 k-points, bands at 11 k-points) on 16 vCPUs (Intel Xeon).", "HSE06+SOC single point with band energies (9 atoms, 16 k-points, bands at 3 k-points): 2.9 min on 16 vCPUs (Intel Xeon).", "Together these used 56 vCPU-minutes."]}}